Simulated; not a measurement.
{"formula": "Y6MnSi2S14", "space_group": "P3", "property": "electric field gradients and quadrupole couplings", "method": {"name": "r²SCAN", "program": "dft", "known_error": "In our tests on 74 crystals, none a known magnet or with a U, 83 quadrupole couplings lay typically 10% from the measured ones, but small ones can be far off, and in four salts with nearly degenerate d orbitals Fe's Mössbauer splittings were mostly 1.6 to 3 times too large."}, "notes": ["The gradients are for atoms at rest. Vzz is the tensor's principal value of largest size. A coupling is the size of eQVzz/h, for the isotope's tabulated quadrupole moment Q (Stone, IAEA, INDC(NDS)-0833, 2021). A site's number counts its element's sites in the structure's order.", "The gradients are those of the magnetic state, whose order, uneven filling of the orbitals or slight distortion can give a site a gradient or an asymmetry that the structure's symmetry forbids. Where it makes a site's atoms differ, the largest is given. An NQR line leaves out the hyperfine field of that order, which would split it.", "The remaining notes are on the crystal's structure and ground state.", "r²SCAN can choose the wrong magnetic order, or give one to a crystal that really has none."], "caution": "Some of these results are doubtful; see the notes after them.", "structure": {"cell": {"a": 9.864, "c": 5.675}, "sites": [["Y", "3d", 0.1296, 0.3573, 0], ["Y", "3d", 0.3586, 0.229, 0.5053], ["Mn", "1a", 0, 0, 0.2815], ["Si", "1b", "1/3", "2/3", 0.4115], ["Si", "1c", "2/3", "1/3", 0.9192], ["S", "1b", "1/3", "2/3", 0.7812], ["S", "1c", "2/3", "1/3", 0.2883], ["S", "3d", 0.0909, 0.2503, 0.527], ["S", "3d", 0.1066, 0.5841, 0.2637], ["S", "3d", 0.2498, 0.1569, 0.0433], ["S", "3d", 0.5222, 0.1069, 0.77]], "relaxed_in": "r²SCAN", "starting_structure": "a calculated one from the Materials Project"}, "values": {"sites": {"Y1": {"Vzz_1e21_V_per_m2": -5.18, "asymmetry": 0.75}, "Y2": {"Vzz_1e21_V_per_m2": -5.99, "asymmetry": 0.68}, "Mn": {"Vzz_1e21_V_per_m2": -0.32, "asymmetry": 0.0, "Vzz_axis": "along c", "isotope": "55Mn", "quadrupole_coupling_size_MHz": 2.53, "highest_NQR_line_MHz": 0.76}, "Si1": {"Vzz_1e21_V_per_m2": -0.85, "asymmetry": 0.0}, "Si2": {"Vzz_1e21_V_per_m2": -1.06, "asymmetry": 0.0}, "S1": {"Vzz_1e21_V_per_m2": 9.12, "asymmetry": 0.0, "isotope": "33S", "quadrupole_coupling_size_MHz": 15.3, "highest_NQR_line_MHz": 7.66}, "S2": {"Vzz_1e21_V_per_m2": 9.43, "asymmetry": 0.0, "isotope": "33S", "quadrupole_coupling_size_MHz": 15.8, "highest_NQR_line_MHz": 7.92}, "S3": {"Vzz_1e21_V_per_m2": 3.11, "asymmetry": 0.92, "isotope": "33S", "quadrupole_coupling_size_MHz": 5.22, "highest_NQR_line_MHz": 2.96}, "S4": {"Vzz_1e21_V_per_m2": 9.65, "asymmetry": 0.13, "isotope": "33S", "quadrupole_coupling_size_MHz": 16.2, "highest_NQR_line_MHz": 8.12}, "S5": {"Vzz_1e21_V_per_m2": -2.31, "asymmetry": 1.0, "isotope": "33S", "quadrupole_coupling_size_MHz": 3.88, "highest_NQR_line_MHz": 2.24}, "S6": {"Vzz_1e21_V_per_m2": 9.71, "asymmetry": 0.18, "isotope": "33S", "quadrupole_coupling_size_MHz": 16.3, "highest_NQR_line_MHz": 8.19}}}, "ground_state": {"method": "r²SCAN", "program": "dft", "energy_above_hull_meV_per_atom": 0, "magnetic_order": "antiferromagnetic"}, "notes_on_the_results": {"notes": ["By Löwdin's projections, Mn's d orbitals hold 5.38 electrons, and dxy + dx²−y² − (dxz + dyz)/2 − dz² is −0.02, with z along the axis of Vzz. These counts move charge from anions to cations, so they compare only between sites with like neighbours, and to about 0.03 electron. A positive imbalance makes Vzz more positive, but uneven p orbitals, which aren't counted, often outweigh it.", "Where the asymmetry is near 1, Vzz's sign and axis say little.", "The remaining notes are on the crystal's structure and ground state.", "Without a U, the gap in r²SCAN of a compound with moments on an open d shell can be several times too narrow."]}, "run_times": {"this_property": ["r²SCAN single point with electric field gradients (46 atoms, 64 k-points, spin-polarised): 2.6 min on 16 vCPUs (AMD EPYC).", "r²SCAN single point (46 atoms, 64 k-points, spin-polarised): 3.2 min on 16 vCPUs (AMD EPYC).", "Together these used 92 vCPU-minutes."]}}